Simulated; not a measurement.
{"formula": "IrPt7", "space_group": "Fm-3m", "property": "electric field gradients and quadrupole couplings", "method": {"name": "r²SCAN", "program": "dft", "known_error": "These runs use's own PAW data, which differ from the ground state's."}, "notes": ["The gradients are for atoms at rest. Vzz is the tensor's principal value of largest size. A site's number counts its element's sites in the structure's order.", "Spin–orbit coupling is left out, which can move the gradients at and beside Ir and Pt. In our tests it moved some heavy elements' by next to nothing, and Bi's in Bi₂Se₃ by over half."], "structure": {"cell": {"a": 7.854}, "sites": [["Ir", "4a", 0, 0, 0], ["Pt", "4b", 0.5, 0.5, 0.5], ["Pt", "24d", 0, 0.25, 0.25]], "relaxed_in": "r²SCAN", "starting_structure": "a calculated one from the Alexandria database"}, "values": {"sites": {"Ir": {"Vzz_1e21_V_per_m2": 0.0}, "Pt1": {"Vzz_1e21_V_per_m2": 0.0}, "Pt2": {"Vzz_1e21_V_per_m2": 3.0, "asymmetry": 0.72, "Vzz_axis": "along ⟨110⟩ (towards a neighbouring Ir)"}}}, "ground_state": {"method": "r²SCAN", "program": "dft", "energy_above_hull_meV_per_atom": 45, "magnetic_order": "none", "kind_of_order_is_decided_in_this_method": false}, "notes_on_the_results": {"notes": ["By Löwdin's projections in the DFT code, Pt2's d orbitals hold 8.92 electrons, and dxy + dx²−y² − (dxz + dyz)/2 − dz² is +0.07, with z along the axis of Vzz. These counts move charge from anions to cations, so they compare only between sites with like neighbours, and to about 0.03 electron. A positive imbalance makes Vzz more positive, but uneven p orbitals, which aren't counted, often outweigh it.", "The gradient at Pt2 is what is left of large parts that cancel.", "We haven't compared a gradient at Pt2 with measurement, so the known error doesn't cover it."]}, "run_times": {"this_property": ["r²SCAN single point with electric field gradients (8 atoms, 15×15×15 k-mesh): 35 s on 4 vCPUs (Intel Xeon).", "r²SCAN single point with electric field gradients on a coarser k-mesh as a check (8 atoms, 12×12×12 k-mesh): 28 s on 4 vCPUs (Intel Xeon).", "r²SCAN single point (8 atoms, 1,024 k-points): 12 s on 4 vCPUs (Intel Xeon).", "Together these used 5.0 vCPU-minutes."]}}